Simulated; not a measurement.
{"step": "CCO* → C2* + O*", "face": "Pt(111)", "about": "Part of a network of reactions for the thermal atomic layer deposition of Pt on itself. The slab was cut from the crystal at rev-vdW-DF2's lattice (a = 3.954 Å), and is 6.8 Å thick, with its lowest 50% of atoms held. In rev-vdW-DF2's tests of this slab with Cl, CO and an adatom, a finer k-mesh than the energies' moved an energy of adsorption by up to 0.02 eV (1.5%), a wider cell (where the site was the same) by 0.03 eV (1.7%), and more held layers by 0.04 eV (2.7%), where the percentages are of those energies' mean size.", "method": "Plane-wave PAW DFT in our DFT code. rev-vdW-DF2 made the structures and vibrations, from starts that learned potentials proposed, and r²SCAN+rVV10, optB88-vdW and RPBE are single points on those structures. optB88-vdW is close kin to rev-vdW-DF2, so their agreement shows little, and RPBE has no dispersion, so it binds large fragments too weakly. A star marks what is adsorbed. Each fragment is alone in its cell on a clean face, where a film that grows is crowded and rough. Energies are electronic, with no zero-point energy unless they say so. The slab is Pt76, with its lowest 38 atoms held, in a cell of 1.29 nm² by 22.5 Å, with a dipole correction. Its k-mesh is 2×2 shifted for structures and 3×3 shifted for energies, which are extrapolated from a Gaussian smearing of 0.2 eV. Each energy had a search for lower electronic states. rev-vdW-DF2's also tested for a magnet, and the other methods have spin only where it found one. Wavenumbers are with the slab held still, so by the reduced mass the stretch of a bond to one of its atoms is too low, by up to about half where that atom is much the lighter. Reactants and products are each at their lowest found, and apart, from runs that aren't among those timed here. Atoms count as bonded within 1.22 times the sum of their covalent radii plus 0.1 Å, and hollows of different stacking aren't told apart.", "search": "The learned potential PET-MAD began 18 scans and 40 guesses with the bonds half made, and refined the lowest, which it also tried at 24 other places. Another learned potential climbed from 32 copies of the lowest tops. DFT tried 4 of the lowest paths, and a lower one may exist. Moves between sites and conformers are taken to be faster than the step. One calculator jumped between all these structures, which is the likely cause of any warning on its trajectory's energy.", "known_errors": ["Against 15 barriers of small molecules on Ru, Rh, Ir and NiAl, derived from measurements (three are those of functionals that match molecular beams, one of them RPBE), the mean absolute error was 0.41 eV (46% of the mean size) in rev-vdW-DF2, 0.50 (55%) in r²SCAN+rVV10, 0.35 (39%) in optB88-vdW and 0.16 (18%) in RPBE. On average rev-vdW-DF2 put the 7 from the gas 0.56 eV (77%) too low, the 5 splittings on the surface 0.29 eV (31%) too low and the 3 recombinations 0.28 eV (22%) too high. In rev-vdW-DF2, 29 differences between them of over 0.2 eV (0.87 on average) were 58% off, and 86% had the right sign. So rev-vdW-DF2 missed our pass mark (0.2 eV and 25%, with differences under 50% off and 85% right in sign). RPBE met it. Trends between faces are barely tested. No measured case had a halogen, a precursor or a large ligand, or was on Mo or a silicide.", "No measured case had B, Si, P, a bare cluster or a C–C scission, and the error in an energy of formation grows with each atom.", "A random 162 steps were searched again on PET-MAD alone, about three times as hard and from another seed. In rev-vdW-DF2 its top was over 0.1 eV lower (about 14% of a typical barrier) in 24, and that much higher in 11. Only 10 of the lower ones were converged saddles that lead to the products, and those were at most 0.5 eV lower.", "As a test of the program alone, VASP made r²SCAN+rVV10 single points on the same structures for 1099 steps of smaller fragments without spin. Its barriers differed from our DFT code's by a mean 0.004 eV (0.6% of their mean size), and by at most 0.03."], "outcome": "The top is a saddle that was converged on DFT's forces, with a negative curvature along its mode. DFT relaxations from its two sides gave the structures before and after it. Those could stop at 0.05 eV/Å, so either may be a shelf and no true minimum.", "top_above_the_reactants_eV": {"rev-vdW-DF2": 3.83, "r²SCAN+rVV10": 3.76, "optB88-vdW": 3.94, "RPBE": 4.25, "range": "0.49 eV, 12% of their mean size (0.18 eV without RPBE)"}, "reaction_energy_eV": {"rev-vdW-DF2": 2.33, "r²SCAN+rVV10": 2.06, "optB88-vdW": 2.45, "RPBE": 2.81, "range": "0.75 eV, 31% of their mean size (0.39 eV without RPBE)", "signs": "agree"}, "rates": {"about": "By transition-state theory, at kT/h over the highest in free energy of the top and the two sides, with no tunnelling, diffusion or count of equivalent paths. Where two fragments meet, a constant is per site, and is to be multiplied by both coverages. The adsorbate's atoms vibrate harmonically on a rigid slab, with imaginary modes and those under 50 cm⁻¹ raised to that, which understates the entropy of what is loosely bound.", "°C": [200, 300, 400], "forward": {"rev-vdW-DF2_zero_point_change_to_the_top_eV": -0.11, "rev-vdW-DF2_prefactor_over_the_top_at_300_°C_per_s": "7.5e+11", "log10_rate_constant_per_s": {"rev-vdW-DF2": [-27.8, -20.8, -15.9], "r²SCAN+rVV10": [-27.1, -20.3, -15.5], "optB88-vdW": [-29.0, -21.8, -16.8], "RPBE": [-32.3, -24.6, -19.1], "range": [5.2, 4.3, 3.6], "range_without_RPBE": [1.9, 1.5, 1.3]}}, "backward": {"rev-vdW-DF2_zero_point_change_to_the_top_eV": -0.03, "rev-vdW-DF2_prefactor_over_the_top_at_300_°C_per_s": "7.4e+12", "log10_rate_constant_per_s": {"rev-vdW-DF2": [-2.8, 0.0, 1.9], "r²SCAN+rVV10": [-5.0, -1.9, 0.4], "optB88-vdW": [-2.7, 0.1, 2.0], "RPBE": [-2.2, 0.4, 2.3], "range": [2.8, 2.3, 1.9], "range_without_RPBE": [2.3, 2.0, 1.6]}}}, "in_rev-vdW-DF2": {"apart": {"CCO*": "C to 3 Pt", "C2*": "C to 3 Pt (×2)", "O*": "O to 3 Pt"}, "along_the_path": {"before": {"eV_against_the_top_on_the_structures_mesh": -3.86, "parting_C2–O3_Å": 1.16, "bonded": "C to 3 Pt"}, "top": {"eV_against_the_top_on_the_structures_mesh": 0.0, "parting_C2–O3_Å": 2.03, "bonded": "C to 3 Pt (×2); O to 2 Pt"}, "after": {"eV_against_the_top_on_the_structures_mesh": -0.7, "parting_C2–O3_Å": 3.19, "bonded": "C to 3 Pt (×2); O to 3 Pt"}}, "at_the_top": {"bonds_to_the_slab_Å": {"C1–Pt(s)": [2.03, 2.03, 2.16], "C2–Pt(s)": [1.96, 2.16, 2.39], "O3–Pt(s)": [2.02, 2.06]}, "own_bonds_Å": {"C1–C2": 1.39}, "bader_charge_e": -0.97, "bader_charges_e": {"C1": -0.27, "C2": -0.08, "O3": -0.62}, "work_function_eV": {"clean": 5.95, "with_it": 6.03}, "d_band_centre_of_the_bonded_atoms_when_clean_eV": -2.18, "largest_move_of_a_slab_atom_Å": 0.45, "wavenumbers_cm-1": "338i 228 301 319 365 460 479 509 1180", "structure_Å": "C1 0.00 0.00 1.07; C2 -1.38 0.11 1.19; O3 -2.00 2.01 1.55; Pt(s) -0.35 -1.70 0.02; Pt(s) -0.63 1.78 0.02; Pt(s) 1.85 0.26 0.27; Pt(s) -2.90 -0.50 0.11; Pt(s) -3.31 2.56 0.12"}}, "run_times": ["a search for a fragment's poses with the learned potential PET-MAD (79 atoms): 594 s on 16 vCPUs (Intel Xeon).", "a search for a step's saddles with the learned potential PET-MAD (79 atoms): 803 s on 16 vCPUs (Intel Xeon).", "rev-vdW-DF2 search for a saddle and its ends in our DFT code, with the learned potential PET-MAD choosing the steps, 2 runs (79 atoms): 738 to 5,119 s each on 16 vCPUs (AMD EPYC, Intel Xeon).", "rev-vdW-DF2 relaxation of a slab in our DFT code (76 atoms): 85 s on 16 vCPUs (Intel Xeon).", "rev-vdW-DF2 single point on a slab in our DFT code, with a search for lower electronic states, 3 runs (76 to 79 atoms): 46 to 482 s each on 16 vCPUs (AMD EPYC, Intel Xeon).", "r²SCAN+rVV10 single point on a slab in our DFT code, with a search for lower electronic states, 2 runs (76 to 79 atoms): 208 to 408 s each on 16 vCPUs (AMD EPYC, Intel Xeon).", "optB88-vdW single point on a slab in our DFT code, with a search for lower electronic states, 2 runs (76 to 79 atoms): 71 to 160 s each on 16 vCPUs (AMD EPYC, Intel Xeon).", "RPBE single point on a slab in our DFT code, with a search for lower electronic states, 2 runs (76 to 79 atoms): 72 to 78 s each on 16 vCPUs (AMD EPYC, Intel Xeon).", "searches for saddles and their ends with a learned potential, and not DFT (79 atoms): 20 s on one shared H100.", "rev-vdW-DF2 force constants of an adsorbate by finite differences in our DFT code (79 atoms): 479 s on 16 vCPUs (AMD EPYC)."]}